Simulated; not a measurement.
{"material": "amorphous SiO₂/largely crystalline HfO₂ with an oxide layer of Sm, at 3.6×10¹⁴ cations/cm²", "family": "thinner and thicker dipole layers between amorphous silica and largely crystalline hafnia", "design": {"dopant": "Sm", "codopant": null, "share": 50, "cations": 4}, "added_cations_1e14_per_cm2": {"Sm": 3.63}, "method": "Learned potentials made this structure. NEP89 quenched the two films, and PET-MAD relaxed them, and then, with every mass set to 25 u, melted the middle of the stack at 5000 K, held it at 3200 K for 4.5 ps, cooled it to 1400 K in 9 ps and then to 100 K, and relaxed it. r²SCAN in our DFT code at 500 eV (PAW, Γ point, dipole correction) then relaxed it for up to 12 steps, towards 0.12 eV/Å. Atoms tagged 0 stayed where the potentials put them, and those tagged 2 moved as one body. The undoped stacks' and crystalline oxides' values were calculated beforehand in our DFT code, with the same PAW files. A threshold shift is the vacuum step of a blank, which is the same stack with a layer of HfO₂, less this stack's. The learned potential is poor for open 4f shells, so it melted Y in place of Sm, and only the DFT relaxation tells the two apart. There Sm is trivalent, with its 4f electrons held in the core, so their levels are left out of the gap. The blank's layer has as many cations as this one. What HSE06 adds to the blank is taken from a blank with eight. No cell was tested for whether bonds still join the silica to the hafnia.", "check_against_measurements": "At this dose the method failed its check. With La, Al and Y, mean shifts from the blank were 0.165 V off, where predicting no shift gives 0.166, though the three came out in the measured order. From the stack with no layer, which wasn't the check's zero, they were 0.05 V off. The measured values were interpolated or scaled from other doses, and the other elements and quantities are unchecked at this one. No measured shift was compared for Sm.", "limits": "There is no silicon channel, gate metal or fixed charge, and the layer was put at the interface by hand. The potentials have no explicit long-range electrostatics. PET-MAD's energies favour large dipoles more than r²SCAN's do, so it probably exaggerates differences between layers. The slab's free faces can set its gap. The melt's height is fixed by an assumed volume for each oxide, which the added thickness mostly repeats.", "note": "This is one small glass. Its step scatters from glass to glass by 0.6 to 1.2 V, depending on the layer, so only the mean of many is a prediction. A state's shares are as our DFT code divides it among the atoms, and another division would give other shares.", "caution": "Some of these results are doubtful; see the notes after them.", "zero_of_the_shifts": "The blank only adds HfO₂ to HfO₂, which should shift nothing, yet its vacuum step lies 0.21 ± 0.05 V from that of the stack with no layer, for an unknown cause. So the zero of these shifts is unsure by about that much, and those from the blank were mostly more negative than the measured ones.", "threshold_shift_of_all_cells_V": {"mean": -0.344, "standard_error": 0.074, "cells": 128, "mean_from_the_stack_with_no_layer": -0.13}, "r2SCAN": {"vacuum_step_hafnia_less_silica_eV": -0.756, "slab_gap_eV": 4.139, "highest_filled_state_shares": {"O": 0.95, "Si": 0.02, "Hf": 0.01, "Sm": 0.01}, "lowest_empty_state_shares": {"O": 0.41, "Si": 0.0, "Hf": 0.59, "Sm": 0.0}, "threshold_shift_V": -0.243, "largest_force_left_eV_per_angstrom": 0.082, "dopants": {"Sm": {"effective_coordination_number": 5.46, "oxygen_bond_angstrom": 2.32, "share_of_its_oxygens_on_Si": 0.63, "share_of_its_oxygens_on_Hf": 0.58}}, "Si_O_Si_bridges": 40, "oxygens_on_one_Si": 15, "O_O_bonds": 0}, "structure_from_the_learned_potentials": {"cell_angstrom": [10.5, 10.5, 28.0], "elements": "O O Si O O O O Si Si O O Si O O O Si O O Si Si Si O O Si O O O Si O O Si Si O O O O O Si Si O O O Si Si O O Si O O Si O O O O O O O O O Si O Si Si O O O O Si Si O O Si O Hf O Hf O Hf Hf O O Hf Hf O O O O Hf O O O O O O O Hf O Hf O Hf O Hf O O Hf O O Hf O O O Hf O Hf O O O O O Hf O O O Hf O O O O Hf Hf O Hf Hf Hf O O O Hf O O O O O Hf Sm O Sm O Sm O O O O Sm", "tags": "0111010001010011100100100000110011000100101011101110101000011010111101111122111211212222112221121111121221112222222211111211121212211212222112221111111111", "positions_angstrom": [[2.293, 9.936, 7.299], [7.806, 0.657, 10.251], [5.084, 7.252, 13.977], [2.918, 5.249, 10.954], [10.026, 10.475, 7.504], [0.052, 8.327, 11.936], [7.614, 9.796, 6.195], [3.198, 8.731, 6.705], [0.568, 2.601, 8.772], [4.896, 0.31, 14.431], [9.346, 1.275, 5.407], [4.723, 1.911, 14.301], [1.461, 1.271, 8.78], [9.196, 4.045, 5.539], [3.732, 2.788, 10.343], [5.723, 5.929, 9.753], [0.629, 9.536, 14.174], [6.15, 9.936, 8.351], [1.002, 10.329, 8.199], [1.178, 5.938, 15.288], [3.392, 6.002, 7.581], [3.493, 7.612, 7.857], [10.228, 5.171, 15.453], [0.441, 7.893, 5.904], [5.853, 1.203, 6.389], [0.282, 7.858, 7.546], [1.754, 5.787, 7.647], [6.083, 5.442, 6.846], [6.345, 4.954, 10.754], [5.09, 0.534, 10.687], [0.398, 6.431, 8.356], [9.341, 2.633, 6.328], [9.235, 7.518, 14.116], [2.697, 0.961, 12.037], [2.081, 8.043, 5.632], [0.166, 2.857, 7.23], [4.703, 9.292, 6.223], [2.975, 4.089, 9.837], [6.062, 10.117, 6.734], [10.09, 9.16, 5.323], [1.216, 6.928, 13.985], [6.029, 2.026, 8.85], [3.537, 6.687, 11.396], [9.2, 10.286, 6.099], [0.936, 9.393, 9.578], [1.472, 3.801, 9.356], [6.164, 9.794, 14.074], [9.614, 5.577, 7.761], [9.819, 1.318, 12.241], [4.024, 1.566, 11.409], [9.772, 2.416, 9.789], [6.267, 6.156, 8.289], [4.236, 6.401, 12.811], [4.55, 5.86, 6.38], [7.355, 0.206, 13.571], [10.116, 6.56, 5.392], [7.469, 5.895, 6.073], [5.995, 3.833, 6.85], [8.076, 2.392, 7.308], [6.308, 0.597, 9.591], [6.005, 2.843, 14.759], [9.087, 5.544, 6.184], [8.808, 1.792, 11.008], [3.85, 4.76, 8.551], [5.528, 8.596, 13.136], [2.483, 7.877, 11.21], [4.716, 7.028, 10.277], [0.979, 8.175, 10.642], [6.465, 2.39, 7.332], [7.79, 2.752, 11.853], [0.483, 6.775, 9.901], [0.14, 8.126, 13.565], [6.531, 1.893, 18.744], [8.294, 0.84, 18.491], [4.735, 0.532, 20.667], [8.227, 1.794, 22.246], [4.807, 9.684, 17.183], [1.251, 5.713, 18.51], [3.106, 3.393, 16.601], [6.473, 2.945, 22.675], [1.226, 4.009, 17.34], [8.301, 6.018, 15.018], [9.973, 4.38, 21.144], [8.058, 4.7, 16.812], [4.734, 5.782, 20.662], [9.98, 0.503, 22.62], [1.224, 0.537, 20.663], [4.729, 7.041, 22.243], [2.694, 1.834, 18.01], [10.07, 7.112, 18.775], [9.983, 8.195, 22.673], [8.23, 8.51, 20.86], [4.732, 8.509, 20.855], [6.571, 9.911, 19.003], [2.443, 4.969, 15.373], [4.728, 1.794, 22.246], [8.401, 9.848, 17.13], [4.658, 5.817, 18.576], [9.973, 9.851, 19.057], [6.423, 3.243, 17.229], [3.213, 2.298, 14.837], [1.225, 1.794, 22.245], [8.371, 7.27, 16.851], [1.224, 3.261, 20.854], [1.226, 7.045, 22.24], [2.985, 9.967, 19.056], [3.06, 6.999, 18.3], [9.88, 3.34, 16.718], [6.484, 0.504, 22.618], [4.727, 3.256, 20.851], [2.976, 5.752, 22.606], [9.98, 9.632, 21.147], [8.223, 5.787, 20.663], [2.976, 4.375, 21.141], [8.224, 3.26, 20.856], [1.218, 5.785, 20.66], [8.167, 4.317, 14.008], [6.28, 7.061, 18.328], [6.536, 4.576, 18.967], [10.004, 8.553, 17.414], [2.993, 4.598, 19.066], [2.977, 8.192, 22.672], [4.825, 2.056, 16.946], [4.666, 0.699, 18.476], [8.085, 2.13, 16.699], [6.478, 5.752, 22.619], [9.837, 4.623, 18.907], [6.477, 8.194, 22.677], [6.645, 8.752, 17.272], [6.483, 9.627, 21.149], [8.235, 0.536, 20.665], [1.265, 0.588, 18.562], [8.241, 5.916, 18.503], [6.476, 4.379, 21.146], [6.348, 6.206, 14.222], [9.975, 2.946, 22.673], [2.977, 0.503, 22.614], [8.229, 7.042, 22.247], [2.976, 2.944, 22.671], [4.755, 4.602, 16.968], [1.124, 9.742, 17.042], [1.229, 8.512, 20.849], [9.974, 5.753, 22.616], [2.98, 9.628, 21.146], [6.366, 4.22, 12.838], [4.803, 2.359, 12.664], [2.987, 8.508, 16.734], [10.126, 1.837, 18.213], [8.371, 2.004, 14.025], [10.379, 2.251, 15.108], [6.604, 8.884, 15.335], [1.074, 6.976, 16.636], [4.159, 7.522, 15.251], [1.129, 1.022, 13.54]]}, "structure_after_r2SCAN": {"cell_angstrom": [10.5, 10.5, 28.0], "elements": "O O Si O O O O Si Si O O Si O O O Si O O Si Si Si O O Si O O O Si O O Si Si O O O O O Si Si O O O Si Si O O Si O O Si O O O O O O O O O Si O Si Si O O O O Si Si O O Si O Hf O Hf O Hf Hf O O Hf Hf O O O O Hf O O O O O O O Hf O Hf O Hf O Hf O O Hf O O Hf O O O Hf O Hf O O O O O Hf O O O Hf O O O O Hf Hf O Hf Hf Hf O O O Hf O O O O O Hf Sm O Sm O Sm O O O O Sm", "tags": "0111010001010011100100100000110011000100101011101110101000011010111101111122111211212222112221121111121221112222222211111211121212211212222112221111111111", "positions_angstrom": [[2.293, 9.936, 7.299], [7.852, 0.604, 10.15], [5.158, 7.175, 13.854], [2.886, 5.179, 10.955], [10.026, 10.475, 7.504], [0.086, 8.41, 11.853], [7.614, 9.796, 6.195], [3.198, 8.731, 6.705], [0.568, 2.601, 8.772], [4.848, 0.212, 14.238], [9.346, 1.275, 5.407], [4.708, 1.822, 14.166], [1.461, 1.271, 8.78], [9.196, 4.045, 5.539], [3.687, 2.703, 10.233], [5.527, 5.708, 9.617], [0.683, 9.378, 14.19], [6.15, 9.936, 8.351], [1.002, 10.329, 8.199], [1.256, 5.878, 15.06], [3.392, 6.002, 7.581], [3.493, 7.612, 7.857], [10.312, 5.113, 15.243], [0.441, 7.893, 5.904], [5.853, 1.203, 6.389], [0.282, 7.858, 7.546], [1.754, 5.787, 7.647], [6.083, 5.442, 6.846], [6.065, 4.583, 10.497], [5.118, 0.478, 10.637], [0.398, 6.431, 8.356], [9.341, 2.633, 6.328], [9.285, 7.438, 13.926], [2.702, 0.822, 11.868], [2.081, 8.043, 5.632], [0.166, 2.857, 7.23], [4.703, 9.292, 6.223], [2.95, 4.038, 9.834], [6.062, 10.117, 6.734], [10.09, 9.16, 5.323], [1.275, 6.82, 13.721], [6.029, 2.026, 8.85], [3.536, 6.611, 11.386], [9.2, 10.286, 6.099], [0.982, 9.377, 9.543], [1.455, 3.817, 9.328], [6.124, 9.739, 13.779], [9.614, 5.577, 7.761], [9.838, 1.217, 12.131], [4.013, 1.487, 11.295], [9.772, 2.416, 9.747], [6.267, 6.156, 8.289], [4.252, 6.27, 12.781], [4.55, 5.86, 6.38], [7.228, 0.171, 13.16], [10.116, 6.56, 5.392], [7.469, 5.895, 6.073], [5.995, 3.833, 6.85], [8.076, 2.392, 7.308], [6.335, 0.584, 9.56], [6.02, 2.72, 14.61], [9.087, 5.544, 6.184], [8.826, 1.728, 10.927], [3.85, 4.76, 8.551], [5.441, 8.505, 12.931], [2.515, 7.827, 11.183], [4.706, 6.902, 10.259], [1.032, 8.167, 10.596], [6.465, 2.39, 7.332], [7.818, 2.705, 11.73], [0.499, 6.763, 9.898], [0.193, 8.046, 13.439], [6.591, 1.843, 18.507], [8.348, 0.781, 18.233], [4.818, 0.473, 20.38], [8.31, 1.734, 21.958], [4.948, 9.734, 16.909], [1.331, 5.71, 18.248], [3.175, 3.406, 16.454], [6.556, 2.886, 22.387], [1.291, 3.985, 17.138], [8.373, 5.931, 14.827], [10.056, 4.32, 20.856], [8.118, 4.675, 16.597], [4.817, 5.722, 20.374], [10.063, 0.444, 22.333], [1.306, 0.478, 20.375], [4.812, 6.982, 21.956], [2.767, 1.799, 17.823], [10.149, 7.083, 18.481], [10.066, 8.135, 22.386], [8.313, 8.45, 20.572], [4.815, 8.449, 20.567], [6.699, 9.841, 18.725], [2.532, 4.928, 15.166], [4.811, 1.735, 21.959], [8.479, 9.84, 16.807], [4.743, 5.807, 18.293], [10.025, 9.793, 18.774], [6.483, 3.214, 17.007], [3.216, 2.218, 14.718], [1.308, 1.735, 21.957], [8.43, 7.253, 16.596], [1.307, 3.202, 20.566], [1.309, 6.986, 21.952], [3.053, 9.898, 18.749], [3.098, 6.956, 18.104], [9.939, 3.34, 16.561], [6.566, 0.444, 22.33], [4.81, 3.196, 20.564], [3.059, 5.693, 22.318], [10.063, 9.572, 20.859], [8.306, 5.728, 20.375], [3.058, 4.316, 20.853], [8.307, 3.201, 20.568], [1.301, 5.726, 20.372], [8.21, 4.226, 13.868], [6.356, 7.042, 18.058], [6.596, 4.546, 18.707], [10.068, 8.544, 17.108], [3.112, 4.523, 18.747], [3.06, 8.132, 22.384], [4.862, 2.065, 16.749], [4.726, 0.684, 18.232], [8.145, 2.105, 16.486], [6.561, 5.693, 22.332], [9.89, 4.588, 18.631], [6.56, 8.134, 22.389], [6.73, 8.724, 16.965], [6.566, 9.568, 20.861], [8.318, 0.477, 20.377], [1.307, 0.585, 18.308], [8.31, 5.912, 18.254], [6.559, 4.319, 20.858], [6.462, 6.191, 14.025], [10.058, 2.886, 22.386], [3.06, 0.443, 22.326], [8.312, 6.982, 21.96], [3.059, 2.884, 22.384], [4.861, 4.599, 16.692], [1.142, 9.796, 16.777], [1.312, 8.452, 20.562], [10.056, 5.694, 22.328], [3.063, 9.568, 20.859], [6.321, 4.163, 12.686], [4.743, 2.302, 12.549], [3.049, 8.561, 16.549], [10.174, 1.814, 18.027], [8.366, 1.89, 13.945], [10.462, 2.21, 15.009], [6.698, 8.889, 15.024], [1.146, 6.95, 16.368], [4.358, 7.414, 15.206], [1.186, 0.931, 13.477]]}, "notes_on_the_results": {"known_limit": "Where our DFT code holds a lanthanide's 4f shell in the core, it uses pslibrary's PAW files with an added f projector. That projector was set by agreement with VASP, so a repeat in VASP isn't wholly independent. "}, "run_times": ["melt and quench of 2 cells with the learned potential PET-MAD, 64 runs (154 atoms): 2,962 to 6,970 s each on 4 vCPUs (AMD EPYC).", "r²SCAN relaxation in our DFT code, 128 runs (154 atoms): 125 to 928 s each on 16 vCPUs (AMD EPYC, Intel Xeon).", "HSE06 single point in our DFT code, 4 runs (154 atoms): 391 to 704 s each on 16 vCPUs (AMD EPYC, Intel Xeon)."]}